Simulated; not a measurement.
{"formula": "SrCeGe2O7", "space_group": "C2", "property": "orbital make-up of the electronic states", "method": {"name": "r²SCAN, with Löwdin's projections of the states", "program": "our DFT code", "known_error": "In our tests on 61 crystals, our DFT code and VASP agreed within 0.05 eV on a centre and 1 point on a share nine times in ten, but another choice of orbitals often changes a share by 10 to 60% of itself, and typically moves a centre by 0.1 eV, or by 0.3 for an early metal's d and 0.7 for a metal's p."}, "notes": ["Our DFT code projects the states on free atoms' orbitals, made orthogonal by Löwdin's method, and our own script averages over energy, so counts and shares are approximate.", "A shell's centre is the mean energy of the middle 80% of its filled states, over all its element's atoms, and its marks are the means around their 10% and 90% points. Its count includes its share of the bonds, so a formally empty shell has one too.", "What a shell has below the lowest energy that is counted, as in the 2s bands of N, O and F, is left out, so its count can be short.", "Energies are from the valence-band top, and states are counted down to −12 eV, or −17 for Ge 4s. A shell may have gaps between its marks, so its centre is a mean and needn't be a level. Weight in a distant band can pull a mark far out, and the centre too.", "The shares of the highest filled and the lowest empty state are means over any states that are degenerate with them. Those within 0.3 eV can differ, since a flatter band nearby can outweigh that state.", "The rest of the states lies in shells that aren't named, such as most elements' outer s, or in no orbital, as between the atoms. Most metals' empty p shells aren't projected on, so their neighbours' counts and shares take in part of that weight.", "The empty d shell of Sr is projected on for the shares, and not for the counts.", "The d shells of Sr and Ce are wide enough to take in part of the neighbours' states, so their weight in the filled states can be too high.", "These states are calculated without spin–orbit coupling, which would split Ce 4f.", "The remaining notes are on the crystal's structure and ground state.", "The gap in r²SCAN is typically 20 to 30% too narrow, by our tests."], "structure": {"cell": {"a": 7.353, "b": 9.342, "c": 4.942, "beta": 100.55}, "sites": [["Sr", "2a", 0, 0, 0], ["Ce", "2a", 0, 0.602, 0], ["Ge", "4c", 0.2153, 0.2823, 0.4233], ["O", "2b", 0, 0.2222, 0.5], ["O", "4c", 0.124, 0.7887, 0.2714], ["O", "4c", 0.1979, 0.4415, 0.2347], ["O", "4c", 0.2319, 0.6392, 0.7789]], "relaxed_in": "r²SCAN", "starting_structure": "a calculated one from the Alexandria database"}, "values": {"filled_shells": {"Ce 5d": {"electrons_per_atom": 1.4, "centre_eV": -2.35, "lower_mark_eV": -4.5, "upper_mark_eV": -0.7}, "Ce 4f": {"electrons_per_atom": 0.9, "centre_eV": -0.93, "lower_mark_eV": -2.8, "upper_mark_eV": -0.2}, "Ge 4s": {"electrons_per_atom": 0.6, "centre_eV": -6.37, "lower_mark_eV": -10.4, "upper_mark_eV": -4.9}, "Ge 4p": {"electrons_per_atom": 1.0, "centre_eV": -3.26, "lower_mark_eV": -4.5, "upper_mark_eV": -1.8}, "O 2p": {"electrons_per_atom": 4.9, "centre_eV": -1.55, "lower_mark_eV": -4.3, "upper_mark_eV": -0.2}}, "shares_within_0.3_eV_of_the_valence_band_top_percent": {"O 2p": 93, "Ce 4f": 3, "Sr 4d": 1, "Ce 5d": 1, "the rest": 2}, "shares_within_0.3_eV_of_the_conduction_band_bottom_percent": {"Ce 4f": 96, "O 2p": 3}, "shares_of_the_highest_filled_state_percent": {"O 2p": 94, "Ce 4f": 4, "Sr 4d": 1, "the rest": 1}, "shares_of_the_lowest_empty_state_percent": {"Ce 4f": 99}}, "ground_state": {"method": "r²SCAN", "program": "our DFT code", "energy_above_hull_meV_per_atom": 41, "magnetic_order": "none"}, "run_times": {"this_property": ["Our DFT code, r²SCAN single point with density of states, 2 runs (11 atoms, 5×5×5 k-mesh, 1,200-point k-mesh for the density of states): 40 to 51 s each on 16 vCPUs (Intel Xeon).", "Of these, the runs added for the analysis of the shells (methods run: r²SCAN) used 11 vCPU-minutes.", "Of these, the runs added for the analysis of the band edges (methods run: r²SCAN) used 14 vCPU-minutes.", "A calculation may also rest on runs that weren't added for it."]}}